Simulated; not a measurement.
{"material": "amorphous SiO₂/largely crystalline HfO₂ with an oxide layer of 75% P and 25% Li", "family": "dipole layers between amorphous silica and largely crystalline hafnia", "design": {"dopant": "Li", "codopant": "P", "share": 75}, "added_cations_1e14_per_cm2": {"Li": 1.81, "P": 5.44}, "method": "Learned potentials made this structure. NEP89 quenched the two films, and PET-MAD relaxed them, and then, with every mass set to 25 u, melted the middle of the stack at 5000 K, held it at 3200 K for 4.5 ps, cooled it to 1400 K in 9 ps and then to 100 K, and relaxed it. r²SCAN at 500 eV (PAW, Γ point, dipole correction) then relaxed it for up to 12 steps, towards 0.12 eV/Å. Atoms tagged 0 stayed where the potentials put them, and those tagged 2 moved as one body. The undoped stacks' and crystalline oxides' values were calculated beforehand in the DFT code, with the same PAW files. A threshold shift is the vacuum step of a blank, which is the same stack with a layer of HfO₂, less this stack's. In trials with P alone, no chain of bonds joined the silica to the hafnia in 3 of 16 cells. The shift of such a cell is that of two separate faces with the oxide between them, and not of a bonded gate stack.", "check_against_measurements": "This method missed its check: for six elements, differences between mean shifts were 0.32 V off, where 0.25 was allowed and predicting no change gives 0.44. That supports a large change's direction, and not its size. The other quantities are unchecked. No measured shift was compared for Li. No measured shift was compared for P.", "limits": "There is no silicon channel, gate metal or fixed charge, and the layer was put at the interface by hand. The potentials have no explicit long-range electrostatics. PET-MAD's energies favour large dipoles more than r²SCAN's do, so it probably exaggerates differences between layers. The slab's free faces can set its gap. The melt's height is fixed by an assumed volume for each oxide, which the added thickness mostly repeats.", "note": "This is one small glass. Its step scatters from glass to glass by 0.6 to 1.2 V, depending on the layer, so only the mean of many is a prediction. A state's shares are as the DFT code divides it among the atoms, and another division would give other shares.", "zero_of_the_shifts": "The blank only adds HfO₂ to HfO₂, which should shift nothing, yet its vacuum step lies 0.26 ± 0.05 V from that of the stack with no layer, for an unknown cause. So the zero of these shifts is unsure by about that much, and those from the blank were mostly more negative than the measured ones.", "threshold_shift_of_all_cells_V": {"mean": -0.681, "standard_error": 0.123, "cells": 127, "mean_from_the_stack_with_no_layer": -0.417}, "r2SCAN": {"vacuum_step_hafnia_less_silica_eV": -0.695, "slab_gap_eV": 4.466, "highest_filled_state_shares": {"Si": 0.0, "O": 0.94, "Hf": 0.06, "P": 0.0, "Li": 0.0}, "lowest_empty_state_shares": {"Si": 0.0, "O": 0.39, "Hf": 0.61, "P": 0.0, "Li": 0.0}, "threshold_shift_V": -1.327, "largest_force_left_eV_per_angstrom": 0.052, "dopants": {"Li": {"effective_coordination_number": 3.48, "oxygen_bond_angstrom": 1.942, "share_of_its_oxygens_on_Si": 0.0, "share_of_its_oxygens_on_Hf": 0.57}, "P": {"effective_coordination_number": 3.85, "oxygen_bond_angstrom": 1.532, "share_of_its_oxygens_on_Si": 0.24, "share_of_its_oxygens_on_Hf": 0.43}}, "Si_O_Si_bridges": 45, "oxygens_on_one_Si": 6, "O_O_bonds": 0}, "structure_from_the_learned_potentials": {"cell_angstrom": [10.5, 10.5, 30.0], "elements": "Si O Si O Si O Si Si O O O Si O Si O O O Si O O O O Si O Si O O O O Si O O O O O O Si Si Si Si Si O O O O O Si O O O O O O O O O Si O O O Si Si O O O Si O Si O O Si Si O O Hf Hf O O Hf O Hf O O O O Hf Hf O Hf O Hf O O Hf O O O O O Hf O Hf O O O O Hf O O O O Hf O O Hf O O Hf Hf O O Hf O Hf Hf O Hf O O O Hf O O O Hf O O O O O O Hf Hf O P O P P O O O O O O O Li P O O P Li O O O P O O O", "tags": "010100001111110111111101100110010010111010000111100000100001010011010010121221122121122112221112211121211111221211112211122212121221221222121222111111111111111111111111", "positions_angstrom": [[3.743, 9.258, 7.492], [4.849, 4.314, 10.793], [0.996, 9.025, 6.651], [1.144, 2.41, 11.525], [5.669, 6.847, 7.659], [3.729, 0.395, 7.706], [1.188, 6.043, 6.332], [9.689, 3.949, 6.1], [8.879, 8.965, 12.933], [1.054, 8.636, 14.668], [6.729, 3.088, 12.22], [8.715, 1.175, 9.583], [1.394, 7.648, 10.539], [1.402, 3.864, 10.865], [6.398, 7.084, 9.084], [7.943, 6.673, 13.67], [4.276, 1.853, 11.33], [6.35, 6.543, 13.862], [0.117, 4.427, 10.09], [8.792, 2.338, 10.759], [5.766, 5.443, 12.871], [4.6, 1.983, 14.077], [3.985, 4.706, 6.453], [1.988, 4.266, 16.97], [4.121, 1.105, 12.747], [5.349, 4.508, 5.527], [6.988, 3.467, 7.361], [7.98, 0.864, 12.725], [2.572, 0.704, 12.851], [10.188, 5.199, 8.766], [9.614, 4.097, 7.727], [0.054, 0.282, 12.445], [8.946, 6.193, 9.05], [3.477, 3.138, 6.691], [1.79, 5.163, 11.784], [4.702, 2.614, 8.773], [6.183, 4.48, 11.653], [8.817, 7.427, 12.525], [4.117, 3.032, 10.193], [4.295, 1.884, 7.388], [8.214, 2.433, 12.335], [2.595, 9.152, 6.343], [4.532, 5.652, 7.703], [8.241, 4.316, 5.395], [0.747, 9.041, 8.262], [2.617, 3.52, 9.864], [1.307, 6.719, 11.88], [8.879, 10.297, 10.469], [10.277, 6.743, 12.411], [8.18, 1.117, 6.356], [0.695, 7.567, 5.984], [9.844, 1.242, 8.366], [0.072, 10.287, 6.163], [0.232, 5.026, 5.514], [1.72, 10.327, 10.455], [2.716, 5.594, 5.928], [6.854, 4.629, 6.209], [5.634, 1.477, 6.576], [7.288, 1.22, 8.767], [7.296, 5.085, 10.672], [9.772, 1.103, 6.714], [9.046, 10.324, 12.112], [5.046, 8.304, 7.156], [3.22, 8.6, 8.886], [8.016, 7.482, 11.124], [7.638, 6.475, 9.929], [6.85, 6.189, 6.719], [1.748, 8.925, 9.566], [0.929, 5.877, 7.942], [10.278, 2.436, 5.916], [1.383, 0.807, 11.748], [7.044, 1.832, 7.271], [6.98, 8.348, 20.267], [3.017, 3.054, 22.592], [5.222, 1.138, 18.819], [1.769, 6.546, 24.179], [5.872, 4.801, 24.603], [9.144, 2.912, 19.066], [2.781, 9.998, 20.44], [0.622, 4.797, 24.605], [1.769, 3.049, 24.179], [4.234, 1.245, 20.933], [8.267, 3.048, 22.593], [3.888, 10.266, 18.819], [1.143, 1.895, 17.511], [9.68, 8.297, 23.075], [7.019, 3.049, 24.179], [6.086, 4.828, 17.546], [2.999, 2.936, 20.472], [0.624, 8.297, 24.599], [4.431, 8.301, 23.074], [5.546, 10.05, 22.789], [9.443, 8.45, 20.889], [7.908, 6.59, 20.505], [1.169, 3.409, 19.652], [0.624, 1.299, 24.602], [8.266, 6.552, 22.592], [9.401, 1.235, 21.008], [9.675, 4.429, 16.996], [0.295, 8.069, 19.28], [3.065, 4.802, 24.551], [10.205, 4.7, 18.949], [0.295, 6.545, 22.789], [6.865, 4.832, 20.274], [4.19, 8.316, 20.978], [1.734, 8.14, 20.646], [7.974, 10.042, 20.495], [0.946, 7.758, 17.374], [0.297, 3.049, 22.789], [3.015, 10.048, 22.591], [1.005, 10.005, 19.202], [9.682, 4.797, 23.076], [4.271, 2.896, 18.927], [9.369, 4.782, 20.926], [0.245, 1.431, 19.423], [4.99, 10.22, 12.845], [8.316, 1.302, 24.55], [1.768, 10.047, 24.176], [2.274, 6.306, 17.311], [1.746, 1.273, 20.757], [3.771, 6.572, 18.502], [9.682, 1.3, 23.075], [5.873, 1.299, 24.604], [7.017, 6.55, 24.178], [7.899, 3.113, 20.566], [3.066, 8.299, 24.549], [3.159, 6.7, 20.431], [3.065, 1.301, 24.544], [9.061, 0.066, 18.734], [8.313, 4.8, 24.547], [4.431, 4.8, 23.076], [3.891, 4.814, 20.907], [8.316, 8.3, 24.551], [8.265, 10.051, 22.593], [9.084, 3.134, 15.625], [5.545, 3.05, 22.79], [3.016, 6.55, 22.592], [5.874, 8.302, 24.602], [6.835, 1.346, 20.221], [0.293, 10.048, 22.789], [9.22, 6.591, 19.007], [4.433, 1.299, 23.073], [7.019, 10.049, 24.18], [5.545, 6.551, 22.788], [1.582, 2.878, 16.459], [2.369, 7.367, 12.95], [8.246, 0.087, 17.336], [5.061, 9.251, 14.098], [5.556, 7.911, 13.467], [4.705, 3.974, 15.556], [6.811, 0.071, 17.879], [3.517, 9.015, 14.423], [9.024, 3.121, 13.538], [7.192, 3.943, 15.422], [0.615, 2.906, 15.292], [10.366, 8.714, 16.064], [2.33, 7.954, 14.405], [8.724, 9.418, 16.553], [2.763, 6.845, 15.369], [4.419, 2.421, 15.562], [5.197, 4.671, 19.164], [1.318, 6.065, 19.244], [5.808, 9.738, 15.237], [5.197, 1.72, 16.6], [6.075, 4.711, 16.09], [5.955, 6.112, 15.389], [2.892, 2.26, 15.773], [8.571, 1.443, 16.61]]}, "structure_after_r2SCAN": {"cell_angstrom": [10.5, 10.5, 30.0], "elements": "Si O Si O Si O Si Si O O O Si O Si O O O Si O O O O Si O Si O O O O Si O O O O O O Si Si Si Si Si O O O O O Si O O O O O O O O O Si O O O Si Si O O O Si O Si O O Si Si O O Hf Hf O O Hf O Hf O O O O Hf Hf O Hf O Hf O O Hf O O O O O Hf O Hf O O O O Hf O O O O Hf O O Hf O O Hf Hf O O Hf O Hf Hf O Hf O O O Hf O O O Hf O O O O O O Hf Hf O P O P P O O O O O O O Li P O O P Li O O O P O O O", "tags": "010100001111110111111101100110010010111010000111100000100001010011010010121221122121122112221112211121211111221211112211122212121221221222121222111111111111111111111111", "positions_angstrom": [[3.743, 9.258, 7.492], [4.737, 4.33, 10.798], [0.996, 9.025, 6.651], [1.155, 2.398, 11.493], [5.669, 6.847, 7.659], [3.729, 0.395, 7.706], [1.188, 6.043, 6.332], [9.689, 3.949, 6.1], [8.871, 8.958, 12.884], [1.156, 8.787, 14.441], [6.642, 3.02, 12.064], [8.713, 1.155, 9.561], [1.348, 7.595, 10.448], [1.381, 3.859, 10.843], [6.398, 7.084, 9.084], [8.003, 6.659, 13.689], [4.178, 1.826, 11.209], [6.397, 6.557, 13.777], [0.086, 4.438, 10.101], [8.795, 2.338, 10.686], [5.844, 5.457, 12.771], [4.598, 2.007, 13.886], [3.985, 4.706, 6.453], [1.9, 4.277, 16.64], [4.096, 1.078, 12.621], [5.349, 4.508, 5.527], [6.988, 3.467, 7.361], [7.967, 0.884, 12.672], [2.561, 0.661, 12.812], [10.188, 5.199, 8.766], [9.614, 4.097, 7.727], [0.027, 0.302, 12.424], [8.946, 6.193, 9.05], [3.477, 3.138, 6.691], [1.802, 5.152, 11.758], [4.702, 2.614, 8.773], [6.137, 4.452, 11.56], [8.852, 7.406, 12.523], [4.044, 3.053, 10.146], [4.295, 1.884, 7.388], [8.155, 2.442, 12.217], [2.595, 9.152, 6.343], [4.532, 5.652, 7.703], [8.241, 4.316, 5.395], [0.747, 9.041, 8.262], [2.551, 3.533, 9.776], [1.336, 6.715, 11.818], [8.869, 10.279, 10.444], [10.329, 6.761, 12.413], [8.18, 1.117, 6.356], [0.695, 7.567, 5.984], [9.844, 1.242, 8.366], [0.072, 10.287, 6.163], [0.232, 5.026, 5.514], [1.693, 10.295, 10.445], [2.716, 5.594, 5.928], [6.854, 4.629, 6.209], [5.634, 1.477, 6.576], [7.288, 1.22, 8.767], [7.229, 5.0, 10.523], [9.772, 1.103, 6.714], [9.03, 10.329, 12.086], [5.046, 8.304, 7.156], [3.22, 8.6, 8.886], [8.004, 7.379, 11.151], [7.627, 6.433, 9.914], [6.85, 6.189, 6.719], [1.742, 8.906, 9.558], [0.929, 5.877, 7.942], [10.278, 2.436, 5.916], [1.365, 0.793, 11.728], [7.044, 1.832, 7.271], [6.806, 8.39, 19.93], [2.828, 3.092, 22.245], [5.055, 1.161, 18.531], [1.58, 6.584, 23.832], [5.683, 4.839, 24.256], [8.976, 2.961, 18.716], [2.617, 10.027, 20.087], [0.433, 4.835, 24.258], [1.58, 3.087, 23.832], [4.069, 1.269, 20.58], [8.078, 3.086, 22.246], [3.729, 10.288, 18.465], [1.014, 1.916, 17.194], [9.492, 8.334, 22.728], [6.83, 3.087, 23.832], [6.038, 4.745, 17.361], [2.826, 2.972, 20.132], [0.435, 8.335, 24.252], [4.242, 8.339, 22.727], [5.357, 10.088, 22.442], [9.267, 8.489, 20.544], [7.738, 6.647, 20.162], [1.01, 3.449, 19.317], [0.435, 1.337, 24.255], [8.077, 6.59, 22.245], [9.233, 1.282, 20.661], [9.613, 4.499, 16.672], [0.127, 8.118, 18.941], [2.876, 4.84, 24.204], [10.046, 4.745, 18.654], [0.106, 6.583, 22.442], [6.701, 4.883, 19.987], [4.013, 8.35, 20.626], [1.56, 8.179, 20.302], [7.797, 10.083, 20.148], [0.811, 7.776, 17.055], [0.108, 3.087, 22.441], [2.826, 10.086, 22.244], [0.861, 10.043, 18.851], [9.492, 4.835, 22.729], [4.087, 2.917, 18.587], [9.207, 4.816, 20.59], [0.086, 1.463, 19.095], [4.992, 10.209, 12.638], [8.127, 1.34, 24.203], [1.579, 10.085, 23.829], [2.123, 6.305, 17.033], [1.583, 1.308, 20.415], [3.632, 6.559, 18.19], [9.493, 1.337, 22.728], [5.684, 1.337, 24.257], [6.828, 6.588, 23.831], [7.731, 3.158, 20.225], [2.877, 8.337, 24.202], [2.984, 6.733, 20.105], [2.876, 1.339, 24.197], [8.939, 0.082, 18.418], [8.124, 4.838, 24.2], [4.242, 4.838, 22.728], [3.721, 4.841, 20.564], [8.127, 8.338, 24.204], [8.076, 10.088, 22.246], [9.003, 3.158, 15.399], [5.356, 3.087, 22.443], [2.827, 6.587, 22.245], [5.685, 8.34, 24.254], [6.676, 1.396, 19.906], [0.104, 10.086, 22.442], [9.061, 6.626, 18.674], [4.244, 1.337, 22.726], [6.83, 10.087, 23.833], [5.356, 6.589, 22.44], [1.486, 2.891, 16.15], [2.452, 7.451, 12.764], [8.111, 0.093, 17.033], [5.156, 9.286, 13.918], [5.665, 7.94, 13.314], [4.622, 4.01, 15.348], [6.694, 0.054, 17.624], [3.645, 9.008, 14.321], [8.956, 3.238, 13.336], [7.1, 3.95, 15.184], [0.533, 2.91, 14.974], [10.332, 8.824, 15.756], [2.397, 8.03, 14.226], [8.622, 9.441, 16.244], [2.728, 6.863, 15.148], [4.345, 2.458, 15.352], [5.001, 4.706, 18.903], [1.161, 6.093, 18.943], [5.932, 9.858, 14.993], [5.126, 1.75, 16.379], [6.006, 4.703, 15.904], [5.905, 6.139, 15.274], [2.818, 2.265, 15.505], [8.425, 1.457, 16.32]]}, "run_times": ["melt and quench of 2 cells with the learned potential PET-MAD, 64 runs (168 atoms): 2,181 to 4,657 s each on 4 vCPUs (AMD EPYC, Intel Xeon).", "r²SCAN relaxation, 128 runs (168 atoms): 106 to 568 s each on 16 vCPUs (AMD EPYC, Intel Xeon).", "HSE06 single point, 4 runs (168 atoms): 390 to 736 s each on 16 vCPUs (AMD EPYC, Intel Xeon)."]}